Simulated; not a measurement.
{"formula": "ScRhO3", "space_group": "Pnma", "property": "effective masses", "method": {"name": "r²SCAN without spin–orbit coupling or phonons, as the bare bands' conductivity masses, averaged over each edge's carriers at 300 K", "program": "The DFT code and BoltzTraP2 26.3.1", "known_error": "We have no test on the edges of a gap that may lie between d levels, whose masses depend strongly on the functional."}, "notes": ["A carrier's mass is the harmonic mean over directions.", "The distance to the next band is the least at one k-point, among the states within 0.1 eV of the edge.", "Coordinates of k are in the reciprocal axes of the conventional cell.", "The remaining notes are on the crystal's structure and ground state.", "In our tests on compounds of Rh, Ir, Pd, Pt or Au with oxygen or a halogen, the gap in r²SCAN was typically 30 to 50% narrower than HSE06's, which may itself be too wide."], "caution": "Some of these results are doubtful; see the notes after them.", "structure": {"cell": {"a": 5.48, "b": 7.48, "c": 5.061}, "sites": [["Sc", "4c", 0.082, 0.25, 0.4653], ["Rh", "4a", 0, 0, 0], ["O", "4c", 0.4304, 0.25, 0.6536], ["O", "8d", 0.1857, 0.5768, 0.6751]], "relaxed_in": "r²SCAN", "starting_structure": "a calculated one from the Materials Project"}, "values": {"electron_mass_mₑ": 2.4, "electron_masses_by_direction_mₑ": {"along b": 1.5, "along c": 2.1, "along a": 9.4}, "electron_density_of_states_mass_mₑ": 6.4, "effective_density_of_conduction_states_at_300_K_per_cm3": 4.1e+20, "conduction_bottom_at": "near k = (0.27, 0, 0.43)", "distance_to_the_next_conduction_band_eV": 0.0, "hole_mass_mₑ": 2.3, "hole_masses_by_direction_mₑ": {"along a": 1.8, "along c": 2.3, "along b": 3.4}, "hole_density_of_states_mass_mₑ": 4.1, "effective_density_of_valence_states_at_300_K_per_cm3": 2.1e+20, "valence_top_at": "Γ", "distance_to_the_next_valence_band_eV": 0.0}, "ground_state": {"method": "r²SCAN", "program": "dft", "energy_above_hull_meV_per_atom": 22, "magnetic_order": "none"}, "notes_on_the_results": {"notes": ["HSE06 puts the conduction bottom at zone-boundary point k = (0.5, 0, 0.5), so the electrons' masses may differ from these.", "HSE06 puts the valence top at zone-boundary point k = (0.5, 0, 0.5), so the holes' masses may differ from these.", "The gap of these bands, 1.43 eV, is well under HSE06's with spin–orbit coupling, 2.87, but HSE06 can overstate the gaps of such compounds, so either may be the nearer.", "The remaining notes are on the crystal's structure and ground state.", "Another structure of this formula, one from the Materials Project in space group P2_1/c, lies 20 meV per atom below the crystal."]}, "run_times": {"this_property": ["r²SCAN single point with band energies, 6 runs (20 atoms, 54 k-points): from 5 s (bands at 54 k-points) to 23 s (bands at 320 k-points) on 16 vCPUs (AMD EPYC), summing to 91 s.", "r²SCAN single point with band energies (20 atoms, 54 k-points, bands at 1 k-point): 8 s on 4 vCPUs (AMD EPYC).", "BoltzTraP2, band interpolation and Boltzmann transport (20 atoms, 8 bands, 769 irreducible k-points): 21 s on 4 vCPUs (Intel Xeon).", "Together these used 26 vCPU-minutes."]}}